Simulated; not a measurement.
{"formula": "LaCrGe3", "space_group": "P6_3/mmc", "property": "surface energy and work function", "of": {"face": "(0 0 0 1)", "terminations": ["LaGe3, with Cr at 1.47 Å beneath it as cut", "Cr, with LaGe3 at 1.50 Å and Cr at 3.00 Å beneath it as cut"]}, "method": {"name": "r²SCAN on a slab", "program": "dft", "known_error": "In our r²SCAN tests on four faces of Fe and Ni, work functions were 0.25 to 1.0 eV too low, and Fe's mean surface energy matched measurement; other magnets' are untested."}, "notes": ["Those differ slightly, which adds to the error of any difference between the runs, and can by itself fail a check.", "The slab was started in the crystal's magnetic order, and no other was tried at the face.", "The surface stress is rough: in our test on one face of a metal, it went from 0.8 to 1.9 N/m with the mesh and the thickness.", "The moments are sizes, for each element's outermost atoms, however deep those lie. Each is within a sphere whose radius is about 0.4 of its atom's shortest bond, so a change in that bond at the face changes the value by that alone.", "The cut breaks 18.0 La–Ge (3.32 Å), 9.0 Cr–Ge (2.57 Å) and 3.0 Cr–Cr (2.95 Å) bonds per nm², for the two new faces together.", "The slab's two sides differ, so its energy and stress are their means, and any pair of numbers is in the order of the terminations.", "The slab is bare and stoichiometric. A learned potential (PET-OMat) chose its cut and starting positions, from which r²SCAN relaxed it, with its middle held. A reconstruction may have been missed, and no other thickness was tried.", "The remaining notes are on the crystal's structure and ground state.", "r²SCAN puts the magnetic metals Cr, Fe and Co too low in energy beside many of their compounds, so one that has been made can seem unstable, most of all where that element is among its competing phases.", "r²SCAN can give a metal moments that are too large, or that the real one lacks, and can choose the wrong order."], "caution": "The crystal's structure or ground state is in some doubt; see the notes after the results.", "structure": {"cell": {"a": 6.2, "c": 5.946}, "sites": [["La", "2c", "1/3", "2/3", 0.25], ["Cr", "2a", 0, 0, 0], ["Ge", "6h", 0.8045, 0.609, 0.25]], "relaxed_in": "r²SCAN", "starting_structure": "a measured one from the Crystallography Open Database", "slab": {"atoms": 20, "thickness_A": 11.9, "surface_cell": {"a": 6.2, "b": 6.2, "gamma": 120.0}}}, "values": {"mean_surface_energy_J_per_m2": 1.05, "work_function_eV": [3.93, 3.9], "mean_tensile_surface_stress_averaged_over_directions_N_per_m": -0.1, "outer_atoms_move_out_from_slab_middle_A": [{"La": -0.13, "Ge": 0.07}, {"Cr": 0.0}], "moment_within_spheres_of_topmost_atoms_μB": [{"Cr": 3.07}, {"Cr": 3.75}], "their_moment_within_spheres_in_the_crystal_μB": [{"Cr": 2.78}, {"Cr": 2.78}]}, "ground_state": {"method": "r²SCAN", "program": "dft", "energy_above_hull_meV_per_atom": 4, "magnetic_order": "antiferromagnetic"}, "notes_on_the_results": {"notes": ["Another cut of this face gives 1.01 J/m².", "The remaining notes are on the crystal's structure and ground state.", "In its magnetic order, a distortion shifts atoms by up to 0.01 Å, which is averaged out in the structure that is given."]}, "run_times": {"this_property": ["The learned potential PET-OMat, first guess at the structure, which DFT may not use (20 atoms): 10 s on 4 vCPUs (AMD EPYC).", "The learned potential PET-OMat, screening and relaxations of candidate slabs, 4 runs: from 28 s (at most 96 atoms, 1 face) to 1.7 min (at most 96 atoms, 6 faces) on 16 vCPUs, summing to 4.5 min.", "r²SCAN relaxation in a fixed cell, 5 runs (spin-polarised, cell with vacuum): from 63 s (20 atoms, 36 k-points, 5 steps) to 12 min (60 atoms, 18 k-points, 9 steps) on 16 vCPUs (AMD EPYC), summing to 26 min.", "r²SCAN single point, 8 runs (spin-polarised): from 46 s (20 atoms, 486 k-points) to 6.7 min (60 atoms, 36 k-points, cell with vacuum) on 16 vCPUs (AMD EPYC), summing to 25 min.", "r²SCAN single point, 2 runs (60 atoms, 36 k-points, spin-polarised, cell with vacuum): 2.9 to 4.0 min each on 32 vCPUs (AMD EPYC).", "r²SCAN relaxation in a fixed cell, with its SCF unconverged (40 atoms, 24 k-points, spin-polarised, cell with vacuum, 5 steps): 89 min on 16 vCPUs (AMD EPYC).", "r²SCAN relaxation in a fixed cell (40 atoms, 24 k-points, spin-polarised, cell with vacuum, 8 steps): 2.7 h on 32 vCPUs (AMD EPYC).", "Together these used 127 vCPU-hours.", "These runs were for 6 cuts of its faces together."]}}